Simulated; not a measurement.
{"material": "amorphous Sb₅₂Te₄₈", "family": "selector and phase-change alloys", "design": {"base": "Te", "second": "Sb", "second_percent": 52, "third": null, "third_percent": 0, "fourth": null, "fourth_percent": 0}, "nominal_atomic_percent": {"Sb": 52.0, "Te": 48.0}, "method": "One cell of this glass, which learned potentials quenched from the melt and DFT then relaxed. One cell's values scatter about the glass's. The melts were cooled under a load, which was chosen to bring six trial glasses near their measured densities. So fast a quench leaves more disorder than a real glass has, and the composition may really crystallise or unmix. The cells were relaxed in r²SCAN+rVV10 at one k-point, without spin, first by VASP and then more tightly by our DFT code, which moved this cell's atoms by up to 0.93 Å. The density, the neighbours, the spectrum and HSE06's levels are our DFT code's, of the cells as it left them. The moduli, the formation energy and any dielectric constant are VASP's, of the cells as VASP had left them. A cell counts as relaxed if no force is over 0.15 eV/Å. A learned potential proposes how the ions follow a strain or a field, and directions in which it slides are pinned. That can leave one cell's modulus a fifth too high. The moduli are Voigt's averages, an upper bound. Neighbours are counted within 0.4 Å of the sum of their covalent radii but not across four-membered rings, and their means are over the atoms. The mean bond length averages each kind of bond's median. The formation energy is from the elements' crystals and molecules, whose runs had their own cutoff and k-meshes, with no correction. The electrons' responses are plain r²SCAN's. The spectrum is our DFT code's, of independent electrons on a 2×2×2 mesh, with the empty bands raised by HSE06's shift. Tauc's line is fitted where α is 100,000 to 400,000 per cm. The index is at 1550 nm, from that spectrum alone. The index leaves out the defects' absorption, below the Tauc gap or under 0.25 eV in r²SCAN. A nearly gapless cell's index can be a fifth from the others'. In plain r²SCAN this cell's gap is 0.41 eV at Γ, but it has none on the spectrum's mesh, so a gap at Γ overstates its band gap.", "check_against_measurements": {"summary": "Against measurements on chalcogenide films and glasses, this method's mean error, and its root-mean-square error in a change, were: density 3% low and 4% (32 cases, and 1 with no value); Young's modulus 14% low and 20% (32 cases); index 7% high and 11% (18 cases); dielectric constant κ 4% high and 24% (8 cases, and 2 with no value); Tauc gap 22% low and 29% (27 cases). Over amorphous materials of all sorts, they were 1% high and 2% for 50 bond lengths, and 1% high and 13% for 53 coordination numbers. Between like materials the Tauc gap did no better than predicting no change. There were too few cases to judge dielectric constant κ. No formation energy or thermal conductivity was compared. The check didn't have our DFT code's relaxation, spectra and levels, so the errors with those are untested.", "properties": {"density": {"bar": "met", "least_change_taken_as_resolved": "10%"}, "Young's modulus": {"bar": "missed, with an error in a change of 20%, against a bar of 13% and 44% for predicting no change", "least_change_taken_as_resolved": "22%"}, "refractive index": {"bar": "missed, with an error in a change of 11%, against a bar of 3.5% and 22% for predicting no change", "least_change_taken_as_resolved": "13%"}, "mean bond length": {"bar": "missed, with an error in a change of 2.7% among films, against a bar of 2% and 22% for predicting no change", "least_change_taken_as_resolved": "4%"}, "mean coordination number": {"bar": "missed, with an error in a change of 13% (15% among films), against a bar of 10% and 69% for predicting no change", "least_change_taken_as_resolved": "17%"}}, "failed": {"Tauc gap, between like materials": "an error in a change of 29%, against a bar of 9% and 24% for predicting no change"}}, "atoms_in_the_cell": {"Sb": 52, "Te": 48}, "density_g_per_cm3": 6.045, "youngs_modulus_gpa": null, "mean_coordination": 2.78, "mean_bond_length_angstrom": 2.903, "formation_energy_ev_per_atom": 0.022, "refractive_index": 5.571, "tauc_gap_ev": 0.436, "bulk_modulus_gpa": null, "shear_modulus_gpa": null, "hse06_gap_between_levels_at_gamma_ev": 0.578, "failures": ["It gave no response to a field. As VASP had left it, its gap in r²SCAN is under 0.25 eV, which is too narrow for a finite field."], "structure_from_the_learned_potential": {"cubic_cell_side_angstrom": 14.909, "positions_angstrom": {"Sb": [[0.254, 5.818, 8.109], [10.433, 5.376, 8.09], [0.722, 2.651, 11.765], [3.178, 3.838, 10.828], [9.472, 6.573, 10.546], [9.916, 11.284, 11.823], [10.823, 9.287, 0.662], [2.34, 1.309, 7.419], [5.956, 8.874, 3.684], [4.642, 3.1, 13.207], [11.706, 9.808, 5.771], [5.647, 1.918, 3.627], [7.964, 9.926, 0.591], [1.182, 4.22, 4.375], [4.506, 9.052, 7.172], [13.655, 10.384, 3.637], [10.939, 0.309, 13.81], [8.381, 14.033, 2.613], [14.859, 9.955, 8.115], [14.348, 12.037, 10.698], [2.177, 2.441, 1.831], [3.507, 5.342, 14.596], [12.673, 14.653, 3.768], [6.496, 13.394, 13.048], [7.325, 4.69, 10.737], [13.22, 13.016, 14.547], [3.935, 11.908, 9.522], [4.43, 6.965, 5.18], [8.484, 8.912, 12.796], [2.529, 12.283, 13.56], [14.04, 6.2, 5.131], [14.202, 5.057, 10.782], [2.946, 10.875, 5.456], [9.713, 2.827, 12.921], [9.736, 13.217, 6.192], [6.504, 5.264, 6.472], [8.159, 12.273, 8.47], [1.607, 13.421, 2.232], [6.315, 0.496, 1.173], [7.812, 8.348, 9.031], [5.219, 12.972, 5.012], [7.602, 14.893, 5.305], [9.615, 2.262, 5.353], [4.744, 8.221, 11.878], [3.524, 10.089, 2.654], [12.106, 3.924, 1.929], [13.509, 6.498, 2.24], [9.284, 0.104, 9.558], [13.306, 2.975, 7.303], [1.523, 8.635, 14.486], [9.549, 5.38, 1.642], [9.514, 11.093, 4.296]], "Te": [[11.075, 7.834, 3.103], [6.801, 11.229, 11.236], [11.687, 4.484, 5.168], [4.422, 1.838, 9.271], [3.078, 0.993, 14.412], [1.556, 10.406, 11.678], [14.794, 1.814, 5.084], [0.165, 14.087, 12.621], [11.74, 0.587, 6.937], [10.365, 6.969, 13.978], [0.829, 4.38, 0.271], [7.032, 10.632, 6.139], [13.329, 7.76, 11.462], [3.31, 0.285, 4.3], [7.904, 4.212, 3.87], [8.584, 3.158, 8.098], [6.807, 7.42, 1.398], [8.039, 3.374, 0.184], [0.29, 11.187, 0.772], [7.372, 0.737, 11.552], [8.537, 7.243, 6.453], [0.134, 1.343, 9.29], [9.168, 12.924, 14.362], [0.697, 8.923, 5.512], [10.469, 1.209, 2.487], [0.172, 12.72, 4.624], [14.368, 0.328, 1.402], [1.513, 12.592, 8.192], [11.896, 3.629, 10.057], [12.321, 3.524, 13.935], [10.157, 10.083, 9.014], [5.423, 13.782, 7.933], [5.529, 12.755, 1.9], [11.613, 14.554, 11.121], [4.398, 4.164, 2.425], [12.832, 11.941, 7.258], [4.501, 9.955, 14.19], [2.329, 6.722, 12.327], [3.76, 13.935, 11.515], [12.618, 10.631, 12.68], [2.832, 4.013, 6.678], [5.426, 6.06, 9.139], [11.616, 12.22, 2.398], [2.027, 7.692, 2.281], [2.223, 7.869, 8.831], [6.314, 6.16, 13.137], [12.874, 7.577, 8.289], [13.88, 7.369, 14.252]]}}, "structure_relaxed_by_dft": {"cubic_cell_side_angstrom": 15.069, "positions_angstrom": {"Sb": [[0.331, 5.988, 8.213], [10.422, 4.927, 8.398], [0.687, 2.848, 11.938], [3.187, 3.963, 11.046], [9.448, 6.344, 10.693], [9.999, 11.497, 12.008], [11.001, 9.306, 0.713], [2.309, 1.507, 7.616], [6.167, 9.017, 3.735], [4.626, 3.032, 13.385], [11.903, 9.843, 5.827], [5.741, 1.897, 3.595], [8.148, 10.028, 0.577], [1.199, 4.491, 4.503], [4.635, 9.474, 7.309], [13.949, 10.4, 3.825], [11.18, 0.272, 13.679], [8.342, 14.138, 2.573], [15.003, 10.112, 8.311], [14.58, 12.076, 10.892], [2.169, 2.563, 1.926], [3.66, 5.394, 14.771], [12.766, 14.757, 3.658], [6.687, 13.765, 13.005], [7.111, 4.704, 10.827], [13.437, 13.041, 14.626], [3.938, 12.179, 9.624], [4.51, 7.342, 5.37], [8.555, 9.113, 12.945], [2.637, 12.401, 13.713], [14.21, 6.416, 5.369], [14.013, 4.793, 10.62], [3.035, 11.19, 5.539], [9.729, 2.738, 12.879], [9.874, 13.335, 6.18], [6.48, 5.428, 6.466], [8.28, 12.328, 8.468], [1.579, 13.538, 2.414], [6.373, 0.525, 1.107], [8.015, 8.265, 9.106], [5.308, 13.195, 5.19], [7.767, 0.026, 5.289], [9.752, 2.309, 5.129], [4.569, 8.376, 12.018], [3.695, 10.264, 2.83], [12.17, 3.701, 1.587], [13.497, 6.332, 2.332], [9.867, 0.648, 9.33], [13.332, 3.053, 7.131], [1.536, 8.725, 14.902], [9.619, 5.24, 1.482], [9.808, 11.162, 4.295]], "Te": [[11.124, 7.773, 3.121], [6.855, 11.438, 11.399], [11.829, 4.508, 5.101], [4.391, 1.922, 9.47], [3.051, 1.064, 14.715], [1.68, 10.486, 11.894], [14.992, 2.031, 5.087], [0.255, 14.143, 12.766], [11.921, 0.58, 6.952], [10.477, 7.184, 13.999], [0.943, 4.517, 0.313], [7.202, 10.774, 6.34], [13.376, 7.444, 11.449], [3.445, 0.32, 4.409], [8.07, 4.288, 3.786], [8.364, 3.033, 7.891], [6.863, 7.603, 1.42], [8.095, 3.243, 0.118], [0.283, 11.362, 0.861], [7.595, 0.849, 11.411], [8.763, 7.1, 6.599], [0.151, 1.482, 9.483], [9.318, 13.205, 14.403], [0.794, 9.067, 5.707], [10.594, 1.196, 2.343], [0.037, 12.883, 4.757], [14.607, 0.29, 1.441], [1.436, 12.825, 8.451], [11.542, 2.85, 10.212], [12.381, 3.652, 13.833], [10.199, 10.153, 9.135], [5.432, 14.024, 8.038], [5.675, 12.926, 1.93], [11.838, 14.396, 11.123], [4.466, 4.167, 2.519], [12.962, 11.98, 7.38], [4.493, 9.98, 14.359], [2.247, 6.784, 12.658], [3.831, 14.142, 11.691], [12.725, 10.72, 12.911], [2.774, 4.244, 6.861], [5.406, 6.116, 9.071], [11.775, 12.33, 2.443], [2.208, 7.852, 2.496], [2.279, 7.953, 8.931], [6.301, 6.339, 13.129], [13.011, 7.705, 8.673], [13.946, 7.626, 14.947]]}}, "structure_as_vasp_had_left_it": {"cubic_cell_side_angstrom": 15.043, "positions_angstrom": {"Sb": [[0.125, 5.959, 8.178], [10.444, 5.422, 8.188], [0.737, 2.795, 11.85], [3.24, 3.936, 10.94], [9.468, 6.735, 10.569], [10.047, 11.71, 11.926], [10.996, 9.081, 0.428], [2.436, 1.331, 7.532], [6.03, 8.98, 3.673], [4.676, 3.126, 13.334], [11.677, 9.834, 5.887], [5.699, 1.921, 3.662], [8.175, 10.009, 0.56], [1.173, 4.049, 4.482], [4.424, 9.136, 7.117], [13.639, 10.354, 3.756], [11.254, 0.532, 14.037], [8.383, 14.184, 2.564], [14.963, 10.111, 8.178], [14.507, 12.303, 10.924], [2.183, 2.458, 1.84], [3.607, 5.442, 14.72], [12.652, 14.542, 3.735], [6.732, 13.698, 13.376], [7.322, 4.83, 10.833], [13.474, 13.089, 14.795], [3.897, 12.062, 9.516], [4.448, 7.062, 5.118], [8.469, 9.409, 12.766], [2.698, 12.331, 13.653], [14.245, 6.125, 5.082], [14.214, 5.173, 10.879], [2.91, 11.033, 5.421], [9.562, 2.596, 12.925], [9.931, 13.377, 6.068], [6.481, 5.261, 6.473], [8.433, 12.544, 8.416], [1.631, 13.447, 2.483], [6.353, 0.554, 1.156], [7.785, 8.442, 8.954], [5.26, 13.103, 5.1], [7.678, 15.04, 5.313], [9.645, 2.311, 5.46], [4.683, 8.299, 11.908], [3.569, 10.213, 2.679], [12.259, 3.663, 1.748], [13.703, 6.225, 2.137], [9.943, 0.513, 9.563], [13.446, 2.98, 7.465], [1.443, 8.764, 14.586], [9.782, 5.292, 1.565], [9.469, 11.079, 4.388]], "Te": [[11.408, 7.865, 2.977], [6.871, 11.442, 11.499], [11.871, 4.405, 5.202], [4.489, 1.867, 9.435], [3.118, 1.045, 14.535], [1.622, 10.556, 11.742], [14.955, 1.675, 5.304], [0.332, 14.215, 12.892], [11.864, 0.615, 7.316], [10.405, 6.637, 14.166], [0.936, 4.436, 0.217], [7.157, 10.841, 6.359], [13.278, 7.974, 11.567], [3.273, 0.227, 4.328], [7.86, 4.058, 3.929], [8.526, 3.251, 8.062], [6.89, 7.572, 1.389], [8.127, 3.353, 0.191], [0.194, 11.203, 0.909], [7.511, 0.798, 11.685], [8.547, 7.238, 6.434], [0.212, 1.392, 9.438], [9.323, 13.116, 14.53], [0.671, 8.996, 5.586], [10.537, 1.179, 2.45], [15.03, 12.8, 4.735], [14.558, 0.254, 1.559], [1.458, 12.752, 8.311], [11.934, 3.672, 10.169], [12.482, 3.334, 13.968], [10.127, 10.253, 9.118], [5.353, 13.986, 7.96], [5.585, 12.934, 1.885], [11.98, 14.72, 11.377], [4.409, 4.171, 2.507], [12.887, 11.967, 7.335], [4.502, 9.887, 14.284], [2.309, 6.764, 12.474], [3.924, 13.996, 11.629], [12.705, 10.832, 12.796], [2.813, 4.07, 6.82], [5.462, 6.156, 9.176], [11.626, 12.258, 2.374], [1.945, 7.886, 2.31], [2.281, 7.873, 8.819], [6.363, 6.318, 13.162], [12.875, 7.736, 8.518], [14.022, 7.293, 14.333]]}}, "notes_on_the_results": {"why_null": "Values of youngs_modulus_gpa, bulk_modulus_gpa and shear_modulus_gpa that aren't known to be sound are left out."}, "run_times": ["melt and quench on a learned NEP in LAMMPS, and an anneal on PET-MAD-S 1.6, 6 runs (100 atoms): 1,256 to 1,446 s each on 4 vCPUs (AMD EPYC, Intel Xeon).", "r²SCAN+rVV10 relaxation in our DFT code, 6 runs (100 atoms): 59 to 474 s each on 8 vCPUs (AMD EPYC, Intel Xeon).", "r²SCAN optical spectrum and HSE06 levels in our DFT code, 6 runs (100 atoms): 127 to 314 s each on 16 vCPUs (AMD EPYC, Intel Xeon)."]}